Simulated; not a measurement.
{"formula": "MoOF", "space_group": "P3m1", "property": "effective masses", "method": {"name": "r²SCAN+U+rVV10 without spin–orbit coupling or phonons, as the bare bands' conductivity masses, averaged over each edge's carriers at 300 K", "program": "Our DFT code and BoltzTraP2 26.3.1"}, "notes": ["A carrier's mass is the harmonic mean over directions.", "The distance to the next band is the least at one k-point, among the states within 0.1 eV of the edge.", "The moments are held in their order, which a real crystal may have lost at 300 K. Another order, even of nearly the same energy, can halve or double a heavy mass.", "Values are capped at 50 mₑ. A heavier mass is only rough, and the interpolation's noise can make it far too light.", "These masses can depend strongly on the U, and with the same U two codes differed by a quarter in one of our tests. Real carriers in such a crystal may hop as small polarons, which are left out.", "The remaining notes are on the crystal's structure and ground state.", "In r²SCAN+U, our DFT code puts Mo₂O₃, of which our lists have no measured sample, 0.2 eV per Mo below a mixture of Mo and MoO₂, with the metal at its fitted energy. VASP, whose U acts on other orbitals, puts it 0.1 eV above. So the energy of a reaction in which trivalent Mo changes its valence is unsure by a few tenths of an eV per Mo, which can bear on the energy above the hull.", "r²SCAN+U+rVV10 can choose the wrong magnetic order, or give one to a crystal that really has none."], "caution": "Some of these results are doubtful; see the notes after them.", "values": {"electron_mass_mₑ": 3.5, "electron_masses_by_direction_mₑ": {"in the ab plane": 2.4, "along c": 44}, "electron_density_of_states_mass_mₑ": 11, "effective_density_of_conduction_states_at_300_K_per_cm3": 9.2e+20, "distance_to_the_next_conduction_band_of_its_spin_eV": 0.34, "hole_mass_mₑ": 9.1, "hole_masses_by_direction_mₑ": {"in the ab plane": 6.4, "along c": "over 50"}, "hole_density_of_states_mass_mₑ": 18, "effective_density_of_valence_states_at_300_K_per_cm3": 1.9e+21, "distance_to_the_next_valence_band_of_its_spin_eV": 1.37}, "structure": {"cell": {"a": 3.326, "c": 3.976}, "sites": [["Mo", "1a", 0, 0, 0], ["O", "1b", "1/3", "2/3", 0.1972], ["F", "1c", "2/3", "1/3", 0.7397]], "relaxed_in": "r²SCAN+U+rVV10 (U = 2.7 eV on Mo)", "starting_structure": "a calculated one from the Alexandria database"}, "ground_state": {"method": "r²SCAN+U+rVV10", "program": "our DFT code", "energy_above_hull_meV_per_atom": 191, "magnetic_order": "antiferromagnetic"}, "notes_on_the_results": {"notes": ["Holes: 6.40 mₑ in the ab plane and 61 along c, with a harmonic mean of 9.12. Their density-of-states mass, with all bands and valleys, is 17.9 mₑ. At the edge's own wavevector, the next band of its spin lies 1.75 eV lower. Among the states within 0.1 eV of the edge, that vertical distance falls to about 1.37 eV.", "The magnetic cell is twice as large as the crystal's primitive cell. That folds the bands, so the next band can be the same one, brought from another wavevector.", "The remaining notes are on the crystal's structure and ground state.", "Another structure of this formula, one built by analogy with a form of CrOF, in space group P2_1/c, lies 119 meV per atom below the crystal.", "A U works against bonds between atoms of Mo or W, and favours moments in their place. In this crystal, atoms of Mo or W have moments, and their polyhedra share edges or faces. Not all such neighbours really bond. But if these do, their moments, their couplings and the gap may be false, and a form with shorter bonds may be more stable. An oxide may also seem much more stable than it is: of 36 with such moments, the U lowered the energy above the hull in 28, and by over 100 meV per atom in 11.", "The gap in r²SCAN+U+rVV10 may be too narrow, but a U on Mo or W can also open a gap in a crystal that is really a metal."], "on_the_method": {"known_error": "We have no test on magnets or on bands as narrow as its electrons' and holes', whose masses depend strongly on the functional and the U, and whose real carriers often hop as small polarons."}}, "run_times": {"this_property": ["Our DFT code, r²SCAN+U+rVV10 single point with band energies, 4 runs (6 atoms, 576 k-points, spin-polarised): from 9 s (bands at 261 k-points) to 13 s (bands at 320 k-points) on 16 vCPUs, summing to 44 s.", "Our DFT code, r²SCAN+U+rVV10 single point with band energies (6 atoms, 576 k-points, bands at 2 k-points, spin-polarised): 11 s on 4 vCPUs (AMD EPYC).", "BoltzTraP2, band interpolation and Boltzmann transport (6 atoms, 8 bands, 319 irreducible k-points): 11 s on 4 vCPUs (AMD EPYC).", "Together these used 13 vCPU-minutes."]}}